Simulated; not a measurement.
{"formula": "Sr2GaTiS5", "space_group": "Cmc2_1", "property": "Bader charges", "method": {"name": "r²SCAN, with Bader's analysis of the density", "program": "our DFT code", "known_error": "In our tests on over 100 crystals, our DFT code's and VASP's mean charges of an element differed by 0.01 e in the median, and by about 0.3 e at most, in perchlorates, where our DFT code's match a calculation with all the electrons."}, "notes": ["Sites are numbered by element in the order of the structure's list, and are given only where an element's atoms differ by 0.05 e or more.", "A Bader charge is not an oxidation state: in a salt it's usually smaller, and in an alloy it also counts how the atoms share the space.", "Our own script averages the atoms' charges, and gives any maximum of the density on a bond between two like atoms of a non-metal or metalloid to those atoms.", "The remaining notes are on the crystal's structure and ground state.", "r²SCAN can choose the wrong magnetic order, or give one to a crystal that really has none."], "caution": "The crystal's structure or ground state is in some doubt; see the notes after the results.", "structure": {"cell": {"a": 3.86, "b": 17.208, "c": 12.13}, "sites": [["Sr", "4a", 0, 0.1195, 0], ["Sr", "4a", 0, 0.1333, 0.3757], ["Ga", "4a", 0, 0.4387, 0.2493], ["Ti", "4a", 0, 0.2136, 0.6626], ["S", "4a", 0, 0.0539, 0.6434], ["S", "4a", 0, 0.2921, 0.0325], ["S", "4a", 0, 0.3106, 0.3075], ["S", "4a", 0, 0.3495, 0.6829], ["S", "4a", 0, 0.5013, 0.4089]], "relaxed_in": "r²SCAN", "starting_structure": "a calculated one from the Alexandria database"}, "values": {"mean_charges_e": {"Sr": 1.55, "Ga": 1.3, "Ti": 1.7, "S": -1.22}, "charges_of_unlike_sites_e": {"S1": -1.04, "S2": -1.3, "S3": -1.25, "S4": -1.31, "S5": -1.21}, "mean_basin_volumes_Å3": {"Sr": 18.4, "Ga": 12.1, "Ti": 10.5, "S": 28.4}}, "ground_state": {"method": "r²SCAN", "program": "our DFT code", "energy_above_hull_meV_per_atom": 42, "magnetic_order": "antiferromagnetic"}, "notes_on_the_results": {"notes": ["The remaining notes are on the crystal's structure and ground state.", "Without a U, the gap in r²SCAN of a compound with moments on an open d shell can be several times too narrow."]}, "run_times": {"this_property": ["Our DFT code, r²SCAN single point with Bader charges (18 atoms, 144 k-points, spin-polarised): 96 s on 16 vCPUs (AMD EPYC)."]}}